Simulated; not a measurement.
{"formula": "NbSi2", "space_group": "P6_222", "property": "relaxed structure and ground state", "method": {"name": "revPBE", "program": "dft", "in_general": "The crystal is relaxed with density functional theory in a plane-wave PAW code, using revPBE, a GGA functional, with spin. DFT starts from a learned potential's guess (PET-MAD or PET-OMat) where that lies near the starting structure, and from the starting structure too where the guess goes far. A few collinear magnetic orders are tried wherever a moment survives, and the relaxation keeps the starting symmetry unless such an order lowers it. All this is at 0 K, for perfectly ordered crystals, without zero-point energy, spin–orbit coupling, a Hubbard U or long-range dispersion forces."}, "values": {"volume_Å3_per_atom": 14.88, "density_g_per_cm3": 5.54, "formation_energy_eV_per_atom": -0.537, "band_gap_eV": 0.0, "magnetic_order": "none"}, "structure": {"cell": {"a": 4.829, "c": 6.632}, "sites": [["Nb", "3c", 0.5, 0, 0], ["Si", "6i", 0.1591, 0.3182, 0]], "relaxed_in": "revPBE", "starting_structure": "a measured one from the Crystallography Open Database", "before_relaxation": {"space_group": "P6_222", "cell": {"a": 4.797, "c": 6.592}, "sites": [["Nb", "3c", 0.5, 0, 0], ["Si", "6i", 0.1593, 0.3186, 0]]}}, "measured": ["Measured at an unlisted temperature: a = 4.797 Å and c = 6.592 Å (Materials Research Society Symposia Proceedings 646 N4.3.1, 2001; COD 1532204). The relaxed volume is 1.9% larger. In the measured cell, the relaxed fractional coordinates put every atom within 0.01 Å of its measured place."], "notes_on_the_results": {"notes": ["Relaxed NbSi₂: space group P6_222, 9 atoms in the primitive cell, 14.88 Å³ per atom, 5.54 g/cm³", "Neighbours: Nb has 10 Si (4 at 2.63, 4 at 2.76 and 2 at 2.85 Å) and 4 Nb at 3.27 Å. Si has 5 Si (2 at 2.58, 1 at 2.66 and 2 at 2.85 Å) and 5 Nb (2 at 2.63, 2 at 2.76 and 1 at 2.85 Å).", "Formation energy: −0.537 eV per atom, from bcc Nb (space group Im-3m) and Si (space group Fd-3m).", "Magnetism: no moments. No lower state came from starting with parallel or opposed spins.", "Band gap (revPBE): none, so it is a metal. The density of states at the Fermi level, averaged over about 0.1 eV, is 0.39 per eV per atom."]}, "run_times": {"this_calculation": ["revPBE single point, 8 runs: from 4 s (9 atoms, 100 k-points, spin-polarised) to 12 s (9 atoms, 384 k-points, spin-polarised, light settings) on 4 vCPUs, summing to 58 s.", "revPBE single point, 3 runs (18 atoms, 192 k-points, spin-polarised, light settings): 6 to 12 s each on 16 vCPUs, summing to 26 s.", "revPBE relaxation, 2 runs (9 atoms): 9 s (384 k-points, 6 steps) and 16 s (800 k-points, 3 steps) on 4 vCPUs.", "revPBE single point with band energies (9 atoms, 384 k-points, bands at 152 k-points): 9 s on 4 vCPUs (AMD EPYC).", "Together these used 13 vCPU-minutes."]}}